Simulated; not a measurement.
{"formula": "Ba2Au4Ga3Si", "space_group": "P-4m2", "property": "electric field gradients and quadrupole couplings", "method": {"name": "r²SCAN", "program": "dft", "known_error": "These runs use's own PAW data, which differ from the ground state's."}, "notes": ["The gradients are for atoms at rest. Vzz is the tensor's principal value of largest size. A coupling is the size of eQVzz/h, for the isotope's tabulated quadrupole moment Q (Stone, IAEA, INDC(NDS)-0833, 2021). A site's number counts its element's sites in the structure's order.", "Spin–orbit coupling is left out, which can move the gradients at and beside Au. In our tests it moved some heavy elements' by next to nothing, and Bi's in Bi₂Se₃ by over half."], "caution": "Some of these results are doubtful; see the notes after them.", "structure": {"cell": {"a": 4.646, "c": 10.431}, "sites": [["Ba", "2g", 0, 0.5, 0.2546], ["Au", "1a", 0, 0, 0], ["Au", "1b", 0.5, 0.5, 0], ["Au", "2g", 0, 0.5, 0.6179], ["Ga", "1c", 0.5, 0.5, 0.5], ["Ga", "2g", 0, 0.5, 0.8788], ["Si", "1d", 0, 0, 0.5]], "relaxed_in": "r²SCAN", "starting_structure": "a calculated one from the Alexandria database"}, "values": {"sites": {"Ba": {"Vzz_1e21_V_per_m2": 0.87, "asymmetry": 0.91, "isotope": "137Ba", "quadrupole_coupling_size_MHz": 4.99, "highest_NQR_line_MHz": 2.82}, "Au1": {"Vzz_1e21_V_per_m2": 13.7, "asymmetry": 0.0, "Vzz_axis": "along c", "isotope": "197Au", "quadrupole_coupling_size_MHz": 182, "highest_NQR_line_MHz": 90.8}, "Au2": {"Vzz_1e21_V_per_m2": 13.2, "asymmetry": 0.0, "Vzz_axis": "along c", "isotope": "197Au", "quadrupole_coupling_size_MHz": 175, "highest_NQR_line_MHz": 87.5}, "Au3": {"Vzz_1e21_V_per_m2": -9.38, "asymmetry": 0.17, "Vzz_axis": "at right angles to c", "isotope": "197Au", "quadrupole_coupling_size_MHz": 124, "highest_NQR_line_MHz": 62.3}, "Ga1": {"Vzz_1e21_V_per_m2": -5.19, "asymmetry": 0.0, "isotope": "69Ga", "quadrupole_coupling_size_MHz": 21.5, "highest_NQR_line_MHz": 10.7}, "Ga2": {"Vzz_1e21_V_per_m2": -0.74, "asymmetry": 0.51, "isotope": "69Ga", "quadrupole_coupling_size_MHz": 3.05, "highest_NQR_line_MHz": 1.59}, "Si": {"Vzz_1e21_V_per_m2": -2.91, "asymmetry": 0.0}}}, "ground_state": {"method": "r²SCAN", "program": "dft", "energy_above_hull_meV_per_atom": 23, "magnetic_order": "none"}, "notes_on_the_results": {"notes": ["By Löwdin's projections in the DFT code, Au1's d orbitals hold 9.61 electrons, and dxy + dx²−y² − (dxz + dyz)/2 − dz² is −0.01, with z along the axis of Vzz; Au2's d orbitals hold 9.61 electrons, and dxy + dx²−y² − (dxz + dyz)/2 − dz² is −0.01, with z along the axis of Vzz; Au3's d orbitals hold 9.54 electrons, and dxy + dx²−y² − (dxz + dyz)/2 − dz² is +0.03, with z along the axis of Vzz. These counts move charge from anions to cations, so they compare only between sites with like neighbours, and to about 0.03 electron. A positive imbalance makes Vzz more positive, but uneven p orbitals, which aren't counted, often outweigh it.", "The gradient at Au1, Au2 and Au3 is less sure than the known error says. Those of linear gold(I) were 11 to 38% too small, and those of square-planar gold(III) up to 1.9 mm/s off, most of all where the measured one is near zero.", "At Ba, Ga1, Ga2 and Si, a coarser mesh of k-points may change the gradient by up to a quarter, or by 0.04 × 10²¹ V/m² where it is small.", "Where the asymmetry is near 1, Vzz's sign and axis say little."]}, "run_times": {"this_property": ["r²SCAN single point with electric field gradients (10 atoms, 1,800 k-points): 68 s on 4 vCPUs (Intel Xeon).", "r²SCAN single point with electric field gradients on a coarser k-mesh as a check (10 atoms, 784 k-points): 79 s on 4 vCPUs (Intel Xeon).", "r²SCAN single point (10 atoms, 384 k-points): 44 s on 4 vCPUs (AMD EPYC).", "Together these used 13 vCPU-minutes."]}}